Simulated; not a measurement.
{"formula": "CuZrF6·4H2O", "space_group": "P2_1/c", "property": "pair of antisites", "of": {"defect": "Cu and Zr on each other's sites", "charge": 0}, "method": {"name": "r²SCAN+rVV10 supercell, relaxed in a fixed cell", "program": "dft", "known_error": "It wasn't checked against measurement; in our tests larger cells changed it by up to 0.52 eV, and may change it by more where the two atoms aren't neighbours or leave their sites."}, "notes": ["Only the neutral defect was calculated, though in a crystal with a gap a charged one may cost less.", "The remaining notes are on the crystal's structure and ground state.", "Without a U, the gap in r²SCAN+rVV10 of a compound with moments on an open d shell can be several times too narrow.", "r²SCAN+rVV10 can choose the wrong magnetic order, or give one to a crystal that really has none."], "caution": "Some of these results are doubtful; see the notes after them.", "structure": {"cell": {"a": 5.457, "b": 9.867, "c": 7.473, "beta": 104.26}, "sites": [["Cu", "2a", 0, 0, 0], ["Zr", "2d", 0.5, 0, 0.5], ["O", "4e", 0.1179, 0.1596, 0.8887], ["O", "4e", 0.2491, 0.6214, 0.4302], ["H", "4e", 0.2139, 0.22, 0.9843], ["H", "4e", 0.2214, 0.1485, 0.7995], ["H", "4e", 0.2252, 0.6322, 0.2968], ["H", "4e", 0.238, 0.7125, 0.4796], ["F", "4e", 0.2574, 0.0617, 0.2704], ["F", "4e", 0.2375, 0.6245, 0.0626], ["F", "4e", 0.3825, 0.1553, 0.6363]], "relaxed_in": "r²SCAN+rVV10", "starting_structure": "a calculated one from the Materials Project"}, "values": {"energy_to_exchange_two_nearby_atoms_eV": null}, "ground_state": {"method": "r²SCAN+rVV10", "program": "dft", "energy_above_hull_meV_per_atom": 8, "magnetic_order": "ferromagnetic", "kind_of_order_is_decided_in_this_method": false}, "notes_on_the_results": {"notes": ["Its energy isn't settled. Of the 32 atoms over 5.1 Å away, it moves 1 by more than the 0.5 Å that is allowed. The largest such move is F's 0.59 Å, so the supercell may be too small for it, or the crystal unstable. In a supercell of 120 atoms that repeats every 10.3 Å, the calculation gave 3.35 eV for the exchange of Cu–Zr (4.05 Å). A lone swap's energy in this crystal may be very different, so nothing here counts as a value. A learned potential (PET-OMat) gave DFT its first guess.", "The remaining notes are on the crystal's structure and ground state.", "The magnetic order is undecided, since the lowest states are too close to rank with confidence.", "The gap depends on the order: in r²SCAN+rVV10 and on the same k-points, another state, with opposed spins and no net moment, has a gap that is 0.08 eV wider."]}, "run_times": {"this_property": ["The learned potential PET-OMat, relaxations of a supercell with an antisite pair (120 atoms, 1 defect position): 4.8 min on 16 vCPUs (Intel Xeon).", "r²SCAN+rVV10 relaxation in a fixed cell, 2 runs (120 atoms, 8 k-points, spin-polarised): 2.0 min (9 steps) and 3.2 min (16 steps) on 16 vCPUs (AMD EPYC).", "r²SCAN+rVV10 single point, 6 runs (spin-polarised): from 10 s (40 atoms, 24 k-points) to 90 s (120 atoms, 18 k-points) on 16 vCPUs (AMD EPYC), summing to 4.7 min.", "Together these used 3.9 vCPU-hours.", "Its runs, timed or not, include those on the perfect crystal."]}}